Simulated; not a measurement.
{"formula": "La5Si2Sb2", "space_group": "Cmce", "property": "Mössbauer parameters", "of": {"nucleus": "121Sb"}, "method": {"name": "r²SCAN+rVV10", "program": "dft", "known_error": "In our tests its isomer shifts missed 16 measured ones by 0.5 mm/s on average, and its quadrupole couplings missed 83 measured ones of various elements, three of them Sb's, by 10% in the median."}, "notes": ["The parameters are for atoms at rest. Velocities are for the γ ray of 37.13 keV. The coupling is eQVzz, for the ground level's tabulated quadrupole moment Q of −543 mb (Stone, IAEA, INDC(NDS)-0833, 2021).", "The hyperfine field rests on the calculated magnetic order, leaves out its orbital and dipolar parts, and isn't given as a value. At Sb in Pd₂MnSb it was 15% too large (Phys. Rev. C 13, OSTI 7362589).", "The isomer shift is against InSb, from the density at the nucleus by a straight line that is fitted to the measured shifts of 16 sites. In our tests that line put InSb itself at +0.47 mm/s, and not at zero. How well it ranks similar crystals hasn't been tested.", "Spin–orbit coupling is left out, which can move the gradients at and beside Sb. In our tests it moved some heavy elements' by next to nothing, and Bi's in Bi₂Se₃ by over half.", "The gradients are those of the magnetic state, whose order, uneven filling of the orbitals or slight distortion can give a site a gradient or an asymmetry that the structure's symmetry forbids.", "The remaining notes are on the crystal's structure and ground state.", "r²SCAN+rVV10 can give a metal moments that are too large, or that the real one lacks, and can choose the wrong order."], "values": {"sites": {"Sb": {"isomer_shift_mm_per_s": 1.12, "quadrupole_coupling_mm_per_s": -2.02, "Vzz_1e21_V_per_m2": 4.6, "asymmetry": 0.33, "Vzz_axis": "at 32° to its shortest bond (to La)", "contact_hyperfine_field_T": null}}}, "structure": {"cell": {"a": 15.954, "b": 8.245, "c": 8.272}, "sites": [["La", "4a", 0, 0, 0], ["La", "16g", 0.1311, 0.1769, 0.3247], ["Si", "8f", 0, 0.1086, 0.6081], ["Sb", "8d", 0.2078, 0, 0]], "relaxed_in": "r²SCAN+rVV10", "starting_structure": "a calculated one from the Alexandria database"}, "ground_state": {"method": "r²SCAN+rVV10", "program": "dft", "energy_above_hull_meV_per_atom": 7, "magnetic_order": "ferromagnetic"}, "notes_on_the_results": {"notes": ["At Sb the calculation gives a contact hyperfine field of −1.2 T, counted as positive along the crystal's net spin moment.", "By Löwdin's projections, Sb's valence shell holds 1.52 s and 3.82 p electrons, of which the p orbital along the axis of Vzz holds 1.27 electrons, and the two across it 1.28 each on average. These counts move charge from anions to cations, so they compare only between sites with like neighbours, and to about 0.03 electron. In our tests an imbalance of under 0.2 electron followed the gradient poorly. In a few test crystals an s electron was worth about −19 mm/s of shift, and a p electron +1."]}, "run_times": {"this_property": ["r²SCAN+rVV10 single point with electric field gradients, 2 runs (18 atoms, spin-polarised): 1.7 min (180 k-points) and 2.7 min (360 k-points) on 16 vCPUs (AMD EPYC).", "r²SCAN+rVV10 single point (18 atoms, 240 k-points, spin-polarised): 2.6 min on 16 vCPUs (AMD EPYC).", "Together these used 1.9 vCPU-hours."]}}